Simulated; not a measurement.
{"material": "ZrO2 with Sr on 6.25% of the cation sites and compensating vacancies on 3.12% of the O sites, stress-free", "wanted": "its permittivity, stiffness and piezoelectric constants", "series": ["Fluorite oxides with 2 Sr on cation sites and 2 anion vacancies, in a cell of 32 formula units, stress-free: the host changes", "ZrO2 with n Sr on cation sites and n anion vacancies, in a cell of 32 formula units, stress-free: the number n changes", "ZrO2 with 2 X on cation sites and 2 anion vacancies, in a cell of 32 formula units, stress-free: the element X changes", "ZrO2 with 2 Sr on cation sites and 2 anion vacancies, in a cell of 32 formula units, stress-free: the dopants' arrangement changes"], "method": "Plane-wave PAW DFT in our DFT code, at 0 K, in a neutral periodic cell of 32 formula units, Zr30Sr2O62, with a smooth cutoff centred at 570 eV (510 in HSE06). Structures were searched with the learned potential PET-MAD, and relaxed on the forces of r²SCAN+rVV10. The cations are in one fixed quasi-random arrangement. Vacancies and guest anions are on the lowest sites that a search of each stress-free phase found. The search for the tetragonal phase leans against forms in which Hf and Zr lose their eighth bond, so such a form can lie lower. The cell's edges are relaxed and its angles held, but for the monoclinic one. Values in r²SCAN, PBEsol, LDA and HSE06 are each relaxed again in that functional, on its own lattice. Gaps are between the last filled and the first empty level on four k-points that include Γ, after a search for lower electronic states. Optical permittivities and Born charges are by perturbation theory, on k-points that our DFT code refines. The ions' harmonic response, the stiffness and the Berry phases are by finite differences on the k-point (¼, ¼, ¼), and in HSE06 on those four points.", "definitions": "Permittivities are relative and at fixed strain, stiffnesses are at fixed field, and piezoelectric constants are the proper ones. All are those of one domain, with no part from moving walls, hopping defects or a change of phase. Axes 1, 2 and 3 are x, y and z, which lie along or near each cell's a, b and c. In the polar phase a is the long axis, and c points along the polarisation as counted from the fluorite structure. The tetragonal phase has a cell like the fluorite's, and its fourfold axis is that of its largest shift, which is usually a. d33f is along c, with the plane across it clamped. A mean is a third of the trace. The effective polar frequency is that at which one vibration with all the Born charges' strength would give the ions' part of the permittivity. The shifts are means along axis 3, for a field or a strain along it, and linearity is tested only there. Coordinations are Hoppe's effective ones.", "known_errors": ["Mean errors of r²SCAN+rVV10 against measurements at room temperature, with marks that were set beforehand: monoclinic and polar fluorites' static permittivity, 17% on 4 values (mark 25%); bulk yttria-stabilised zirconia's static permittivity, 21% on 4 values (mark 20%) and 44% on 1 change with doping, which misses; doped tetragonal and cubic films' static permittivity, 41% on 6 values (mark 25%), which misses; yttria-stabilised zirconia's optical permittivity, 9% on 1 value (mark 10%).", "For HfO2 and its alloys alone, the sizes were off by these amounts: static permittivity −31 to +145% (8 values).", "For ZrO2 and its alloys alone, the sizes were off by these amounts: static permittivity −11 to +27% (6 values); optical permittivity +9% (1 value).", "Laboratories differ by up to about half on these permittivities. Stiffnesses, piezoelectric constants, strained films and uncompensated vacancies weren't checked against measurements.", "Against denser k-meshes, in one or two doped cells, the semilocal permittivities, stiffnesses and e33 moved by 0.2% at most, and the shears' e by under 2%, but the one k-point splits tetragonal HfO2's two equal principal values by up to 6%.", "In 16 polar cells VASP, along our DFT code's patterns of shifts, differed on average by 2.9% in the ions' part of ε33, 3.7% in e33 and 0.6% in C33.", "In 3 doped hafnias, the standard deviation between two or three quasi-random arrangements was 0 to 2% in the monoclinic phase's mean static permittivity, 1 to 5% in the polar one's, 18 to 39% in the tetragonal one's and 7 to 43% in e33.", "In 5 doped zirconias, the standard deviation between two or three quasi-random arrangements was 0 to 1% in the monoclinic phase's mean static permittivity, 1 to 10% in the polar one's, 2 to 7% in the tetragonal one's and 3 to 32% in e33."], "doubts": ["Some of these results are doubtful; see the notes after them."], "phases": {"polar orthorhombic (Pca2₁)": {"mean_static_permittivity": {"r²SCAN+rVV10": 25.5, "r²SCAN": 26.6, "PBEsol": 26.8, "LDA": 25.2, "HSE06": 26.0}, "static_permittivity_11_22_33": {"r²SCAN+rVV10": [22.2, 25.6, 28.8], "r²SCAN": [23.2, 26.7, 29.8], "PBEsol": [23.4, 27.5, 29.6], "LDA": [21.7, 25.6, 28.4], "HSE06": [23.1, 25.9, 29.0]}, "mean_optical_permittivity": {"r²SCAN+rVV10": 4.92, "r²SCAN": 4.9, "PBEsol": 5.36, "LDA": 5.35, "HSE06": 4.56}, "e33_C_per_m2": {"r²SCAN+rVV10": -1.59, "r²SCAN": -1.37, "PBEsol": -1.45, "LDA": -1.73, "HSE06": -1.29}, "e31_C_per_m2": {"r²SCAN+rVV10": -1.23, "r²SCAN": -1.45, "PBEsol": -1.11, "LDA": -0.7, "HSE06": -1.5}, "e32_C_per_m2": {"r²SCAN+rVV10": -2.11, "r²SCAN": -2.1, "PBEsol": -1.95, "LDA": -1.95, "HSE06": -2.04}, "e15_C_per_m2": {"r²SCAN+rVV10": -0.29, "r²SCAN": -0.41, "PBEsol": -0.28, "LDA": -0.14, "HSE06": -0.51}, "e24_C_per_m2": {"r²SCAN+rVV10": 0.57, "r²SCAN": 0.56, "PBEsol": 0.61, "LDA": 0.64, "HSE06": 0.47}, "d33_pm_per_V": {"r²SCAN+rVV10": -2.8, "r²SCAN": -1.9, "PBEsol": -2.6, "LDA": -3.9, "HSE06": -1.6}, "d31_pm_per_V": {"r²SCAN+rVV10": -0.7, "r²SCAN": -2.0, "PBEsol": -0.6, "LDA": 1.5, "HSE06": -2.5}, "d32_pm_per_V": {"r²SCAN+rVV10": -5.1, "r²SCAN": -4.9, "PBEsol": -4.9, "LDA": -5.0, "HSE06": -4.5}, "d15_pm_per_V": {"r²SCAN+rVV10": -4.1, "r²SCAN": -6.3, "PBEsol": -4.2, "LDA": -1.9, "HSE06": -8.4}, "d24_pm_per_V": {"r²SCAN+rVV10": 6.9, "r²SCAN": 6.9, "PBEsol": 7.9, "LDA": 7.8, "HSE06": 5.5}, "d33f_pm_per_V": {"r²SCAN+rVV10": -4.72, "r²SCAN": -4.06, "PBEsol": -4.42, "LDA": -5.04, "HSE06": -3.69}, "C11_C22_C33_GPa": {"r²SCAN+rVV10": [339, 334, 340], "r²SCAN": [319, 335, 343], "PBEsol": [327, 327, 332], "LDA": [358, 343, 344], "HSE06": [316, 348, 357]}, "C23_C13_C12_GPa": {"r²SCAN+rVV10": [111, 107, 133], "r²SCAN": [112, 100, 124], "PBEsol": [112, 108, 132], "LDA": [119, 125, 151], "HSE06": [115, 97, 122]}, "C44_C55_C66_GPa": {"r²SCAN+rVV10": [82, 73, 99], "r²SCAN": [80, 66, 93], "PBEsol": [76, 68, 94], "LDA": [81, 76, 102], "HSE06": [82, 63, 92]}, "Hill_bulk_and_shear_moduli_GPa": {"r²SCAN+rVV10": [191, 93], "r²SCAN": [185, 90], "PBEsol": [188, 88], "LDA": [203, 94], "HSE06": [187, 91]}, "gap_eV": {"r²SCAN+rVV10": 3.94, "r²SCAN": 3.99, "PBEsol": 3.49, "LDA": 3.46, "HSE06": 5.1}, "lattice_constants_A": {"r²SCAN+rVV10": [5.293, 5.067, 5.134], "r²SCAN": [5.31, 5.079, 5.149], "PBEsol": [5.279, 5.056, 5.122], "LDA": [5.233, 5.022, 5.081], "HSE06": [5.292, 5.066, 5.134]}, "what_explains_them_in_r²SCAN+rVV10": {"volume_per_cation_site_A3": 34.42, "density_g_per_cm3": 5.885, "by_element": {"Sr": {"coordination": 6.2, "bond_A": 2.456, "bader_charge_e": 1.6, "mean_born_charge_e": 2.64, "shift_against_O_pm_per_MV_per_cm": 0.89, "shift_against_O_pm_per_percent_of_strain": -2.21}, "Zr": {"coordination": 6.5, "bond_A": 2.139, "bader_charge_e": 2.68, "mean_born_charge_e": 5.32, "shift_against_O_pm_per_MV_per_cm": 1.06, "shift_against_O_pm_per_percent_of_strain": -1.16}, "O": {"coordination": 3.3, "bond_A": 2.142, "bader_charge_e": -1.35, "mean_born_charge_e": -2.66}}, "anions'_mean_polar_shift_A": 0.277, "vacancies'_and_guest_anions'_sites": [{"what": "anion vacancy", "bonded_sites": ["Sr", "Zr", "Zr"], "nearest_dopant_A": 2.0, "nearest_vacancy_A": 7.0}, {"what": "anion vacancy", "bonded_sites": ["Sr", "Zr", "Zr"], "nearest_dopant_A": 2.0, "nearest_vacancy_A": 7.0}], "effective_polar_frequency_per_cm": 293, "ions'_part_of_the_permittivity_33": {"linear": 23.9, "between fields of ±1 MV/cm": 24.0}, "with_the_ions_clamped": {"e33_C_per_m2": 0.55, "C33_GPa": 399}, "ions'_part_of_e33_C_per_m2": {"linear": -2.14, "between strains of ±0.5%": -2.15}}}, "tetragonal (P4₂/nmc)": {"mean_static_permittivity": {"r²SCAN+rVV10": 49.8, "r²SCAN": 70.9, "PBEsol": 52.1, "LDA": 38.2, "HSE06": 83.0}, "static_permittivity's_principal_values": {"r²SCAN+rVV10": [23.7, 48.2, 77.4], "r²SCAN": [24.4, 55.3, 132.9], "PBEsol": [25.6, 51.4, 79.3], "LDA": [24.6, 40.6, 49.3], "HSE06": [25.0, 53.7, 170.2]}, "mean_optical_permittivity": {"r²SCAN+rVV10": 4.99, "r²SCAN": 4.96, "PBEsol": 5.44, "LDA": 5.44, "HSE06": 4.62}, "Hill_bulk_and_shear_moduli_GPa": {"r²SCAN+rVV10": [190, 68]}, "gap_eV": {"r²SCAN+rVV10": 4.54, "r²SCAN": 4.54, "PBEsol": 4.0, "LDA": 3.97, "HSE06": 5.71}, "lattice_constants_A": {"r²SCAN+rVV10": [5.178, 5.111, 5.127], "r²SCAN": [5.2, 5.123, 5.138], "PBEsol": [5.158, 5.097, 5.114], "LDA": [5.102, 5.057, 5.074], "HSE06": [5.177, 5.106, 5.121]}, "share_of_Hf_and_Zr_with_eight_bonds_of_those_that_vacancies_allow": {"r²SCAN+rVV10": 0.98, "r²SCAN": 0.98, "PBEsol": 0.98, "LDA": 0.98, "HSE06": 0.98}, "what_explains_them_in_r²SCAN+rVV10": {"volume_per_cation_site_A3": 33.92, "density_g_per_cm3": 5.972, "by_element": {"Sr": {"coordination": 7.8, "bond_A": 2.461, "bader_charge_e": 1.59, "mean_born_charge_e": 2.56, "shift_against_O_pm_per_MV_per_cm": 2.78}, "Zr": {"coordination": 6.7, "bond_A": 2.156, "bader_charge_e": 2.69, "mean_born_charge_e": 5.4, "shift_against_O_pm_per_MV_per_cm": 2.68}, "O": {"coordination": 3.4, "bond_A": 2.165, "bader_charge_e": -1.35, "mean_born_charge_e": -2.69}}, "largest_shear_stress_that_the_held_shape_leaves_GPa": 0.6, "anions'_mean_tetragonal_shift_along_a_b_c_A": [0.19, 0.0, 0.08], "vacancies'_and_guest_anions'_sites": [{"what": "anion vacancy", "bonded_sites": ["Zr", "Zr", "Zr", "Zr"], "nearest_dopant_A": 4.0, "nearest_vacancy_A": 5.3}, {"what": "anion vacancy", "bonded_sites": ["Zr", "Zr", "Zr", "Zr"], "nearest_dopant_A": 4.0, "nearest_vacancy_A": 5.3}], "effective_polar_frequency_per_cm": 200, "ions'_part_of_the_permittivity_33": {"linear": 65.6, "between fields of ±1 MV/cm": 65.6}}}, "monoclinic (P2₁/c)": {"mean_static_permittivity": {"r²SCAN+rVV10": 20.8, "r²SCAN": 21.0, "PBEsol": 21.3, "LDA": 19.7, "HSE06": 20.2}, "static_permittivity's_principal_values": {"r²SCAN+rVV10": [17.6, 20.7, 24.2], "r²SCAN": [17.9, 21.3, 23.9], "PBEsol": [18.0, 21.7, 24.1], "LDA": [16.7, 20.3, 22.1], "HSE06": [17.5, 20.5, 22.6]}, "mean_optical_permittivity": {"r²SCAN+rVV10": 4.75, "r²SCAN": 4.72, "PBEsol": 5.15, "LDA": 5.15, "HSE06": 4.39}, "Hill_bulk_and_shear_moduli_GPa": {"r²SCAN+rVV10": [178, 70]}, "gap_eV": {"r²SCAN+rVV10": 3.8, "r²SCAN": 3.86, "PBEsol": 3.38, "LDA": 3.32, "HSE06": 4.99}, "lattice_constants_A": {"r²SCAN+rVV10": [5.343, 5.166, 5.223], "r²SCAN": [5.367, 5.183, 5.228], "PBEsol": [5.33, 5.159, 5.218], "LDA": [5.274, 5.117, 5.187], "HSE06": [5.353, 5.176, 5.208]}, "what_explains_them_in_r²SCAN+rVV10": {"angles_deg": [90.0, 90.0, 98.4], "volume_per_cation_site_A3": 35.65, "density_g_per_cm3": 5.683, "by_element": {"Sr": {"coordination": 5.7, "bond_A": 2.392, "bader_charge_e": 1.59, "mean_born_charge_e": 2.66, "shift_against_O_pm_per_MV_per_cm": 0.7}, "Zr": {"coordination": 6.5, "bond_A": 2.136, "bader_charge_e": 2.67, "mean_born_charge_e": 5.24, "shift_against_O_pm_per_MV_per_cm": 0.62}, "O": {"coordination": 3.3, "bond_A": 2.143, "bader_charge_e": -1.35, "mean_born_charge_e": -2.62}}, "largest_shear_stress_that_the_held_shape_leaves_GPa": 0.3, "vacancies'_and_guest_anions'_sites": [{"what": "anion vacancy", "bonded_sites": ["Sr", "Zr", "Zr"], "nearest_dopant_A": 2.1, "nearest_vacancy_A": 4.8}, {"what": "anion vacancy", "bonded_sites": ["Sr", "Zr", "Zr"], "nearest_dopant_A": 2.0, "nearest_vacancy_A": 4.8}], "effective_polar_frequency_per_cm": 324, "ions'_part_of_the_permittivity_33": {"linear": 16.0, "between fields of ±1 MV/cm": 16.0}}}}, "changes": {"from": "ZrO2, stress-free", "the polar phase's mean static permittivity": {"r²SCAN+rVV10": 0.5, "r²SCAN": 0.8, "PBEsol": 0.4, "LDA": 0.7, "HSE06": 1.2, "methods_agree_on_the_sign": "yes"}, "the polar phase's e33, in C/m²": {"r²SCAN+rVV10": 0.07, "r²SCAN": 0.11, "PBEsol": 0.11, "LDA": 0.05, "HSE06": 0.12, "methods_agree_on_the_sign": "yes"}, "the polar phase's d33 with its plane clamped, in pm/V": {"r²SCAN+rVV10": -0.29, "r²SCAN": -0.16, "PBEsol": -0.13, "LDA": -0.28, "HSE06": -0.13, "methods_agree_on_the_sign": "yes"}, "the tetragonal phase's mean static permittivity": {"r²SCAN+rVV10": 1.1, "r²SCAN": 14.1, "PBEsol": 0.6, "LDA": -2.0, "HSE06": 30.7, "methods_agree_on_the_sign": "no"}, "the monoclinic phase's mean static permittivity": {"r²SCAN+rVV10": 1.0, "r²SCAN": 0.9, "PBEsol": 0.7, "LDA": 0.2, "HSE06": 1.0, "methods_agree_on_the_sign": "too close to tell"}}, "r²SCAN+rVV10_structure_of_the_polar_phase": {"cell_A": [[10.587, 0.0, 0.0], [0.0, 10.133, 0.0], [0.0, 0.0, 10.267]], "fractional_positions": {"Sr": "0.9989 0.0114 0.9976; 0.7508 0.5092 0.7527", "Zr": "0.9824 0.9890 0.5033; 0.0175 0.7547 0.7520; 0.0186 0.7551 0.2491; 0.9866 0.4829 0.9965; 0.9811 0.4927 0.5020; 0.0099 0.2601 0.7444; 0.0096 0.2676 0.2684; 0.7660 0.9834 0.7456; 0.7670 0.9943 0.2537; 0.7445 0.7674 0.0189; 0.7352 0.7608 0.4943; 0.7664 0.4912 0.2493; 0.7326 0.2545 0.0005; 0.7313 0.2565 0.5025; 0.4862 0.9869 0.9965; 0.4820 0.9918 0.4973; 0.4989 0.7633 0.7387; 0.5148 0.7568 0.2487; 0.4921 0.4907 0.0041; 0.4865 0.4862 0.5023; 0.5160 0.2539 0.7494; 0.5160 0.2567 0.2510; 0.2570 0.9893 0.7542; 0.2639 0.9880 0.2521; 0.2366 0.7538 0.0001; 0.2312 0.7570 0.4991; 0.2650 0.4890 0.7443; 0.2673 0.4896 0.2480; 0.2531 0.2623 0.9886; 0.2349 0.2545 0.4975", "O": "0.8557 0.8403 0.8687; 0.8825 0.8468 0.6232; 0.8683 0.8569 0.3762; 0.8793 0.8459 0.1341; 0.9506 0.5880 0.8262; 0.8227 0.5947 0.5431; 0.9370 0.5837 0.3095; 0.8128 0.5824 0.0548; 0.8792 0.3305 0.8850; 0.8830 0.3519 0.6204; 0.8643 0.3548 0.3776; 0.8876 0.3542 0.1313; 0.9292 0.0824 0.7786; 0.8081 0.0792 0.5540; 0.9375 0.0893 0.3132; 0.8072 0.0963 0.0828; 0.6131 0.8613 0.8754; 0.6277 0.8888 0.6250; 0.6126 0.8915 0.3748; 0.6333 0.8988 0.1271; 0.5790 0.6490 0.5841; 0.6848 0.6622 0.3127; 0.5736 0.6574 0.0719; 0.6080 0.3754 0.8833; 0.6220 0.3801 0.6193; 0.6176 0.3952 0.3735; 0.6367 0.3896 0.1274; 0.6740 0.1395 0.8295; 0.5661 0.1490 0.5761; 0.6785 0.1585 0.3241; 0.5551 0.1550 0.0745; 0.3643 0.8572 0.8724; 0.3765 0.8595 0.6213; 0.3650 0.8521 0.3730; 0.3892 0.8569 0.1212; 0.4635 0.5905 0.8241; 0.3277 0.5964 0.5763; 0.4335 0.5880 0.3200; 0.3209 0.5856 0.0715; 0.3693 0.3626 0.8691; 0.3815 0.3524 0.6222; 0.3656 0.3557 0.3726; 0.3880 0.3550 0.1230; 0.4200 0.0951 0.8290; 0.3133 0.0914 0.5758; 0.4286 0.0916 0.3248; 0.2975 0.0868 0.0713; 0.1238 0.8774 0.8696; 0.1310 0.8946 0.6230; 0.1151 0.8910 0.3770; 0.1440 0.8769 0.1327; 0.1981 0.6542 0.8199; 0.0733 0.6542 0.5747; 0.1856 0.6534 0.3257; 0.0754 0.6425 0.0771; 0.1247 0.3919 0.8738; 0.1357 0.3907 0.6246; 0.1176 0.3976 0.3755; 0.1327 0.3536 0.1213; 0.1655 0.1477 0.8404; 0.0652 0.1624 0.5588; 0.1792 0.1569 0.3161"}}, "notes_on_the_results": {"doubts": ["The methods disagree widely on the tetragonal phase's mean static permittivity: from 38.2 to 83.0."]}, "run_times": ["one phase's search with PET-MAD, and its r²SCAN+rVV10 relaxations in our DFT code, 3 runs (94 atoms): 1,149 to 1,624 s each on 4 vCPUs (AMD EPYC).", "one phase's search with PET-MAD, and its r²SCAN+rVV10 relaxations in our DFT code, 3 runs (94 atoms): 1,723 to 2,992 s each on 8 vCPUs (AMD EPYC).", "r²SCAN+rVV10 relaxations and responses to fields and strains, for 3 phases, in our DFT code (94 atoms): 3,237 s on 8 vCPUs (AMD EPYC).", "the phases relaxed again in r²SCAN, in our DFT code, with steps from PET-MAD (94 atoms): 182 s on 4 vCPUs (AMD EPYC).", "r²SCAN relaxations and responses to fields and strains, for 3 phases, in our DFT code (94 atoms): 2,557 s on 8 vCPUs (AMD EPYC).", "the phases relaxed again in PBEsol, in our DFT code, with steps from PET-MAD (94 atoms): 147 s on 4 vCPUs (AMD EPYC).", "PBEsol relaxations and responses to fields and strains, for 3 phases, in our DFT code (94 atoms): 1,179 s on 8 vCPUs (AMD EPYC).", "the phases relaxed again in LDA, in our DFT code, with steps from PET-MAD (94 atoms): 162 s on 4 vCPUs (AMD EPYC).", "LDA relaxations and responses to fields and strains, for 3 phases, in our DFT code (94 atoms): 1,107 s on 8 vCPUs (AMD EPYC).", "HSE06 relaxations and responses to fields and strains, for 3 phases, in our DFT code (94 atoms): 338 s on one H200."]}